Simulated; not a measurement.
{"subject": "Diffusion of La along the coincidence interface of Mo(110) with Ti-terminated TiN(111)", "series": ["Solutes and the host's own atoms diffusing along the coincidence interface of Mo(110) with Ti-terminated TiN(111), in which the moving element changes", "Diffusion of La along interfaces of Mo (bcc), in which the liner or cap changes"], "method": "Plane-wave PAW r²SCAN, at a cutoff of 510 eV, with no spin–orbit coupling, zero-point energy, tunnelling or entropy. The periodic cell has 175 sites and one defect, 7.7 Å from its images. Its size is fixed, as are the atoms at its second interface, 13.5 Å away through the Mo and 9.6 Å on the other side. The perfect crystal's cell has 128 sites, and meshes that are about as dense. A learned potential proposed the defect's forms and the hops between them, some of several atoms at once, from 4.5 Å into the Mo, where heights are negative, to 1.0 Å beyond the interface. The guest wasn't tried on the sites of the TiN or inside that, where it may lie lower. An optimiser of ours then relaxed on r²SCAN's forces the forms that might be lowest, and the forms and saddles of the lowest routes, aiming at 0.03 eV/Å, on 4 k-points and with a Gaussian smearing of 0.25 eV. Those runs had no spin. It passed by those of the host's hops that the potential, corrected by the case's DFT results, put about 0.3 eV or more under their route's top. For some lesser hop it found only a path that stays under the route's top, and no saddle. Hops in which atoms pass from site to site in a ring round the cell were left out. Each relaxed hop was traced from end to end, in steps that move no atom by more than about 1 Å, so a short one may have no points but its ends and its top. No frequencies were calculated. Each energy is a single point on 24 k-points, with a search for lower electronic states, extrapolated from a smearing of 0.15 eV. There the program solves a few k-points and interpolates to the rest, and the search's trials take a coarser mesh. The other methods are such single points on r²SCAN's deciding structures, on 24 k-points, scaled to their own volume of Mo: PBEsol (480 eV, lengths × 0.9932) and RPBE (480 eV, lengths × 1.008). Lengths, charges and moments are r²SCAN's. A route is a chain of hops that carries La on without end, at least partly along the named direction, and its migration barrier is its highest point over that defect's lowest form. A guest and its vacancy or extra atom travel together, within about half the cell's width, so routes on which they part are left out. Each activation energy counts from the lowest state in its own cell, so where the interface binds the mover it can have a higher one than the crystal and still carry more. An activation energy adds the cost of forming that defect from the lowest state of La in the same cell, with the host's atoms taken from or given to the perfect crystal.", "known_errors": "In random cases without a gap, a second search, twice as hard and on another potential, changed the easiest direction's value by 0.03 eV on average (2% of the mean value), and by over 0.1 eV in 4 of 32, and the other direction's by 0.02 eV on average (1% of the mean value), and by over 0.1 eV in 3 of 32. In tests, mostly of metals' grain boundaries, a new search in a cell of about twice the area changed the easiest direction's value by 0.15 eV on average (8% of the mean value), and by over 0.1 eV in 7 of 12, and the other direction's by 0.13 eV on average (6% of the mean value), and by over 0.1 eV in 3 of 11. One ordered boundary or interface at 0 K isn't a real one, which is more disordered and has many routes.", "lab_check": "This sort missed its lab check, of activation energies along wires' interfaces. Differences between liners or caps were off by 0.39 eV, or 128% of their measured size. Real liners and caps are often amorphous, and ours are crystals.", "clean_interface": {"method": "r²SCAN", "surface_cells_of_wire_and_partner": [14, 13], "angle_between_their_shortest_lattice_vectors_deg": 0.8, "wire_strain_percent": 0, "partner_principal_strains_percent": [0.2, -2.7], "wire_thickness_A": 13.5, "partner_thickness_A": 9.7, "wire_atoms_in_a_full_layer": 14, "wire_atoms_added_at_the_interface": 0, "wires_outer_layers": [{"atoms": 14, "spacing_from_the_partners_first_layer_A": 2.35}], "pairs_across_the_interface": {"Mo-N": {"shortest_A": 3.59}, "Mo-Ti": {"shortest_A": 2.71, "within_3.77_A": {"pairs_per_nm2": 51.9, "mean_A": 3.07}}}, "work_of_separation_J_m2": 5.09, "work_of_parting_one_layer_within_the_wire_J_m2": 6.05, "found_by": "learned potentials' searches over translations and the number of the wire's atoms, with the lowest forms relaxed in r²SCAN. The orientation and termination were chosen, and the interface was kept sharp."}, "in_the_perfect_crystal": [{"defect": "La on a site", "searched": {"PET-MAD": {"starts": 5, "forms": 1}, "r²SCAN": {"forms": 1}}, "forms": [{"form": "A", "La": {"neighbours_A": {"Mo": [2.79, 2.79, 2.79, 2.79, 2.79, 2.79, 2.79, 2.79, 3.23, 3.23, 3.23, 3.23, 3.23, 3.23]}, "next_atom_beyond_those_A": 4.47, "Voronoi_volume_A3": 16.8, "from_the_nearest_Mo_site_A": 0.0, "Bader_charge_e": 0.42}, "over_the_lowest_form_eV": {"r²SCAN": 0.0}}], "lowest_form_over_the_lowest_state_of_La_here_eV": {"r²SCAN": 0.0, "PBEsol": 0.0, "RPBE": 0.0}}, {"defect": "La in place of Mo, with one Mo vacancy", "searched": {"PET-MAD": {"starts": 25, "forms": 6, "paths": 15}, "r²SCAN": {"forms": 2, "paths": 1}}, "forms": [{"form": "A", "La": {"neighbours_A": {"Mo": [2.77, 2.77, 2.78, 2.78, 2.78, 2.78]}, "next_atom_beyond_those_A": 3.44, "Voronoi_volume_A3": 21.0, "from_the_nearest_Mo_site_A": 1.36, "Bader_charge_e": 0.69}, "emptiest_Mo_site_before_it_was_emptied": {"neighbours_A": {"Mo": [2.73, 2.73, 2.73, 2.73, 2.73, 2.73, 2.73, 2.73, 3.15, 3.15, 3.15, 3.15, 3.15, 3.15]}, "next_atom_beyond_those_A": 4.46, "Voronoi_volume_A3": 15.6}, "nearest_atom_to_that_site_now_A": 1.37, "La_to_that_A": 1.37, "over_the_lowest_form_eV": {"r²SCAN": 0.0}}, {"form": "B", "La": {"neighbours_A": {"Mo": [2.77, 2.77, 2.79, 2.79, 2.8, 2.8, 2.82, 2.82, 3.21, 3.21, 3.23, 3.23, 3.25, 3.25]}, "next_atom_beyond_those_A": 4.44, "Voronoi_volume_A3": 16.8, "from_the_nearest_Mo_site_A": 0.05, "Bader_charge_e": 0.43}, "emptiest_Mo_site_before_it_was_emptied": {"neighbours_A": {"Mo": [2.73, 2.73, 2.73, 2.73, 2.73, 2.73, 2.73, 2.73, 3.15, 3.15, 3.15, 3.15, 3.15, 3.15]}, "next_atom_beyond_those_A": 4.46, "Voronoi_volume_A3": 15.6}, "nearest_atom_to_that_site_now_A": 2.67, "La_to_that_A": 4.41, "over_the_lowest_form_eV": {"r²SCAN": 1.47}}], "lowest_form_over_the_lowest_state_of_La_here_eV": {"r²SCAN": 1.51, "PBEsol": 1.65, "RPBE": 1.37}, "main_hops": [{"hop": 1, "between_forms": ["A", "B"], "atoms_that_move_A": [["Mo", 2.7], ["La", 1.32]], "La_at_the_top": {"neighbours_A": {"Mo": [2.75, 2.75, 2.76, 2.85, 2.88, 2.88, 2.97, 3.07, 3.13, 3.17, 3.17, 3.31, 3.31, 3.32]}, "next_atom_beyond_those_A": 4.27, "Voronoi_volume_A3": 17.8, "Bader_charge_e": 0.55}, "top_over_its_two_ends_eV": {"r²SCAN": [2.47, 1.01]}, "top_over_the_lowest_form_eV": {"r²SCAN": 2.47}}], "lowest_route_in_any_direction": {"hops_in_a_repeat": 4, "repeat_A": 3.15, "highest_hop": 1, "migration_barrier_eV": {"r²SCAN": 2.47, "PBEsol": 2.24, "RPBE": 2.2}}}, {"defect": "La as an interstitial, or on a site beside an interstitial Mo atom", "not_calculated": "The learned potential put this defect's forms, and any routes that it found, over 1 eV above another's."}], "at_the_interface": [{"defect": "La on a site", "searched": {"PET-MAD": {"starts": 44, "forms": 28}, "r²SCAN": {"forms": 7}}, "forms": [{"form": "A", "La": {"height_A": -1.06, "neighbours_A": {"Ti": [2.75, 2.84, 3.41, 3.42], "Mo": [2.81, 2.83, 2.84, 2.85, 2.89, 2.92, 3.26, 3.28, 3.29, 3.31], "N": [3.52]}, "next_atom_beyond_those_A": 4.07, "Voronoi_volume_A3": 18.0, "from_the_nearest_Mo_site_A": 0.11, "Bader_charge_e": 0.3}, "over_the_lowest_form_eV": {"r²SCAN": 0.0}}, {"form": "B", "La": {"height_A": -1.06, "neighbours_A": {"Ti": [2.78, 2.81, 3.31, 3.53], "Mo": [2.82, 2.82, 2.83, 2.86, 2.89, 2.91, 3.27, 3.28, 3.29, 3.29], "N": [3.56]}, "next_atom_beyond_those_A": 4.05, "Voronoi_volume_A3": 18.0, "from_the_nearest_Mo_site_A": 0.12, "Bader_charge_e": 0.28}, "over_the_lowest_form_eV": {"r²SCAN": 0.03}}, {"form": "C", "La": {"height_A": -1.07, "neighbours_A": {"Ti": [2.67, 3.02, 3.19], "Mo": [2.77, 2.81, 2.81, 2.85, 2.87, 2.92, 3.26, 3.28, 3.28, 3.34]}, "next_atom_beyond_those_A": 3.48, "Voronoi_volume_A3": 17.8, "from_the_nearest_Mo_site_A": 0.19, "Bader_charge_e": 0.33}, "over_the_lowest_form_eV": {"r²SCAN": 0.05}}], "lowest_form_over_the_lowest_state_of_La_here_eV": {"r²SCAN": 0.0, "PBEsol": 0.0, "RPBE": 0.0}}, {"defect": "La in place of Mo, with one Mo vacancy", "searched": {"PET-MAD": {"starts": 312, "forms": 205, "paths": 564}, "r²SCAN": {"forms": 28, "paths": 17, "further_tops_looked_at": 25}}, "forms": [{"form": "A", "La": {"height_A": -1.17, "neighbours_A": {"Mo": [2.69, 2.73, 2.88, 3.01, 3.14, 3.19], "Ti": [2.84, 2.98, 3.19]}, "next_atom_beyond_those_A": 3.55, "Voronoi_volume_A3": 21.3, "from_the_nearest_Mo_site_A": 0.79, "Bader_charge_e": 0.43}, "emptiest_Mo_site_before_it_was_emptied": {"height_A": -1.21, "neighbours_A": {"Mo": [2.68, 2.68, 2.69, 2.71, 2.74, 2.75, 3.12, 3.14, 3.19, 3.22], "Ti": [2.73, 3.05, 3.12]}, "next_atom_beyond_those_A": 3.61, "Voronoi_volume_A3": 16.2}, "nearest_atom_to_that_site_now_A": 1.89, "La_to_that_A": 1.89, "over_the_lowest_form_eV": {"r²SCAN": 0.0}}, {"form": "B", "La": {"height_A": -1.16, "neighbours_A": {"Mo": [2.7, 2.74, 2.89, 3.02, 3.13, 3.18], "Ti": [2.82, 3.05, 3.11]}, "next_atom_beyond_those_A": 3.53, "Voronoi_volume_A3": 21.4, "from_the_nearest_Mo_site_A": 0.7, "Bader_charge_e": 0.42}, "emptiest_Mo_site_before_it_was_emptied": {"height_A": -1.19, "neighbours_A": {"Mo": [2.68, 2.7, 2.72, 2.73, 2.74, 2.76, 3.12, 3.15, 3.2, 3.22], "Ti": [2.74, 2.94, 3.27]}, "next_atom_beyond_those_A": 3.61, "Voronoi_volume_A3": 16.4}, "nearest_atom_to_that_site_now_A": 2.0, "La_to_that_A": 2.0, "over_the_lowest_form_eV": {"r²SCAN": 0.08}}, {"form": "C", "La": {"height_A": -1.16, "neighbours_A": {"Mo": [2.71, 2.75, 2.9, 3.03, 3.12, 3.17], "Ti": [2.8, 3.03, 3.13]}, "next_atom_beyond_those_A": 3.5, "Voronoi_volume_A3": 21.4, "from_the_nearest_Mo_site_A": 0.64, "Bader_charge_e": 0.43}, "emptiest_Mo_site_before_it_was_emptied": {"height_A": -1.17, "neighbours_A": {"Mo": [2.7, 2.72, 2.73, 2.73, 2.76, 2.77, 3.13, 3.16, 3.19, 3.22], "Ti": [2.78, 2.85]}, "next_atom_beyond_those_A": 3.43, "Voronoi_volume_A3": 16.5}, "nearest_atom_to_that_site_now_A": 2.08, "La_to_that_A": 2.08, "over_the_lowest_form_eV": {"r²SCAN": 0.25}}, {"form": "D", "La": {"height_A": -1.07, "neighbours_A": {"Ti": [2.64, 3.02], "Mo": [2.7, 2.71, 2.75, 3.01, 3.04, 3.27, 3.28, 3.3]}, "next_atom_beyond_those_A": 3.44, "Voronoi_volume_A3": 19.6, "from_the_nearest_Mo_site_A": 0.36, "Bader_charge_e": 0.31}, "emptiest_Mo_site_before_it_was_emptied": {"height_A": -1.17, "neighbours_A": {"Mo": [2.71, 2.72, 2.72, 2.74, 2.75, 2.78], "Ti": [2.79, 2.84]}, "next_atom_beyond_those_A": 3.14, "Voronoi_volume_A3": 16.5}, "nearest_atom_to_that_site_now_A": 2.29, "La_to_that_A": 2.87, "over_the_lowest_form_eV": {"r²SCAN": 1.33}}, {"form": "E", "La": {"height_A": -1.3, "neighbours_A": {"Mo": [2.74, 2.75, 2.75, 2.79, 2.97, 3.0, 3.26, 3.28, 3.3], "Ti": [2.87, 3.11, 3.35]}, "next_atom_beyond_those_A": 3.79, "Voronoi_volume_A3": 19.0, "from_the_nearest_Mo_site_A": 0.29, "Bader_charge_e": 0.34}, "emptiest_Mo_site_before_it_was_emptied": {"height_A": -3.43, "neighbours_A": {"Mo": [2.71, 2.71, 2.72, 2.72, 2.72, 2.73, 2.74, 2.77, 3.13, 3.13, 3.13, 3.14, 3.16, 3.16]}, "next_atom_beyond_those_A": 4.44, "Voronoi_volume_A3": 15.6}, "nearest_atom_to_that_site_now_A": 2.68, "La_to_that_A": 2.87, "over_the_lowest_form_eV": {"r²SCAN": 1.5}}], "lowest_form_over_the_lowest_state_of_La_here_eV": {"r²SCAN": 1.34, "PBEsol": 1.44, "RPBE": 1.18}, "main_hops": [{"hop": 1, "between_forms": ["C", "D"], "atoms_that_move_A": [["La", 3.26], ["Mo", 2.83]], "La_at_the_top": {"height_A": -1.23, "neighbours_A": {"Mo": [2.53, 2.55, 2.68], "Ti": [2.94, 2.97]}, "next_atom_beyond_those_A": 3.4, "Voronoi_volume_A3": 22.3, "Bader_charge_e": 0.59}, "top_over_its_two_ends_eV": {"r²SCAN": [1.8, 0.72]}, "top_over_the_lowest_form_eV": {"r²SCAN": 2.05}}, {"hop": 2, "between_forms": ["C", "E"], "atoms_that_move_A": [["Mo", 3.05]], "Mo_at_the_top": {"height_A": -2.18, "neighbours_A": {"Mo": [2.57, 2.6, 2.67, 2.8, 2.89, 2.98], "La": [2.66]}, "next_atom_beyond_those_A": 3.44, "Voronoi_volume_A3": 19.7, "Bader_charge_e": -0.07}, "top_over_its_two_ends_eV": {"r²SCAN": [2.36, 1.1]}, "top_over_the_lowest_form_eV": {"r²SCAN": 2.61}}], "lowest_route_along_[-111]": {"highest_hop": 2, "migration_barrier_eV": {"r²SCAN": 2.61, "PBEsol": 2.4, "RPBE": 2.38}}, "lowest_route_along_[1-12]": {"highest_hop": 2, "migration_barrier_eV": {"r²SCAN": 2.61, "PBEsol": 2.4, "RPBE": 2.38}}}, {"defect": "La as an interstitial, or on a site beside an interstitial Mo atom", "not_calculated": "The learned potential put this defect's forms, and any routes that it found, over 1 eV above another's."}], "result": {"in the perfect crystal": {"carried_in_r²SCAN_by": "La in place of Mo, with one Mo vacancy", "activation_energy_eV": {"r²SCAN": 3.99, "PBEsol": 3.9, "RPBE": 3.57}}, "along [-111]": {"carried_in_r²SCAN_by": "La in place of Mo, with one Mo vacancy", "activation_energy_eV": {"r²SCAN": 3.94, "PBEsol": 3.84, "RPBE": 3.56}}, "along [1-12]": {"carried_in_r²SCAN_by": "La in place of Mo, with one Mo vacancy", "activation_energy_eV": {"r²SCAN": 3.94, "PBEsol": 3.84, "RPBE": 3.56}}, "segregation_energy_eV_negative_if_bound": {"r²SCAN": -0.74, "PBEsol": -0.67, "RPBE": -0.64}, "easiest_top_over_the_lowest_state_in_the_perfect_crystal_eV": {"r²SCAN": 3.21, "PBEsol": 3.17, "RPBE": 2.92}, "easiest_direction_less_the_perfect_crystal_eV": {"r²SCAN": -0.04, "PBEsol": -0.06, "RPBE": -0.01}, "agreement": "In PBEsol the activation energy is lower along the interface. In r²SCAN and RPBE the difference is within 0.05 eV of zero. They span 0.05 eV, or 83% of the largest.", "with_the_segregation_energy_counted": {"about": "That difference plus the segregation energy is the change in the activation energy of the flux of La, while it's dilute and in equilibrium with the perfect crystal. A strongly bound one soon fills its sites, and then gains less.", "easiest_direction_less_the_perfect_crystal_eV": {"r²SCAN": -0.78, "PBEsol": -0.73, "RPBE": -0.65}, "agreement": "The methods agree on the sign. In r²SCAN, PBEsol and RPBE that flux has a lower activation energy along the interface. They span 0.13 eV, or 17% of the largest."}, "log10_rates": {"about": "The common logarithm of (kT/h) exp(−E/kT), per second, with that activation energy as E. The prefactor is assumed, and entropies and correlation are left out, so it may be off by a few powers of ten.", "at_100_C": {"easiest direction": {"r²SCAN": -40.3, "PBEsol": -39.0, "RPBE": -35.2, "spread": 5.1}, "perfect crystal": {"r²SCAN": -41.0, "PBEsol": -39.8, "RPBE": -35.3, "spread": 5.7}}, "at_400_C": {"easiest direction": {"r²SCAN": -16.4, "PBEsol": -15.6, "RPBE": -13.5, "spread": 2.9}, "perfect crystal": {"r²SCAN": -16.7, "PBEsol": -16.1, "RPBE": -13.6, "spread": 3.1}}}}, "structures": {"of": "La in place of Mo, with one Mo vacancy, at the interface, relaxed in r²SCAN", "cell_A": [[7.2762, 2.5725, 0.0], [-1.819, 12.8626, 0.0], [1.4082, 1.3979, 23.1221]], "interface_at_z_A": 11.56, "symbols": "N N N N N N N N N N N N N Ti Ti Ti Ti Ti Ti Ti Ti Ti Ti Ti Ti Ti Mo Mo Mo Mo Mo Mo Mo Mo Mo Mo Mo Mo Mo Mo Ti Ti Ti Ti Ti Ti Ti Ti Ti Ti Ti Ti Ti N N N N N N N N N N N N N Ti Ti Ti Ti Ti Ti Ti Ti Ti Ti Ti Ti Ti N N N N N N N N N N N N N Ti Ti Ti Ti Ti Ti Ti Ti Ti Ti Ti Ti Ti Mo Mo Mo Mo Mo Mo Mo Mo Mo Mo Mo Mo Mo Mo Mo Mo Mo Mo Mo Mo Mo Mo Mo Mo Mo Mo Mo Mo Mo Mo Mo Mo Mo Mo Mo Mo Mo Mo Mo Mo Mo Mo Mo Mo Mo Mo Mo Mo Mo Mo Mo Mo Mo Mo Mo Mo Mo Mo Mo Mo Mo Mo Mo Mo Mo Mo Mo Mo La", "lowest_form_A": [[0.02, 13.75, 18.85], [1.5, 11.16, 18.86], [6.19, 3.46, 18.85], [5.85, 13.73, 18.86], [7.36, 11.15, 18.87], [1.68, 6.02, 18.86], [2.94, 13.74, 18.85], [4.42, 11.15, 18.86], [5.99, 8.58, 18.86], [7.6, 6.03, 18.85], [3.03, 8.58, 18.87], [4.64, 6.02, 18.85], [3.26, 3.46, 18.85], [1.85, 2.61, 20.04], [1.47, 12.88, 20.05], [6.18, 5.19, 20.03], [5.85, 15.46, 20.05], [-0.0, 10.3, 20.05], [1.55, 7.74, 20.03], [4.77, 2.6, 20.05], [4.37, 12.88, 20.05], [5.86, 10.31, 20.04], [7.5, 7.76, 20.02], [2.92, 10.3, 20.05], [4.52, 7.74, 20.02], [3.21, 5.19, 20.02], [-0.44, 14.19, 22.39], [3.23, 3.9, 22.43], [2.43, 6.52, 22.39], [1.53, 9.12, 22.4], [0.56, 11.66, 22.37], [5.93, 3.9, 22.41], [5.13, 6.5, 22.4], [4.26, 9.12, 22.4], [3.32, 11.68, 22.38], [2.31, 14.2, 22.38], [7.82, 6.48, 22.42], [6.98, 9.1, 22.39], [6.07, 11.69, 22.39], [5.07, 14.22, 22.37], [4.37, 12.94, 12.85], [5.99, 10.29, 12.77], [1.41, 12.9, 12.72], [2.96, 10.29, 12.73], [4.66, 7.76, 12.76], [6.18, 5.18, 12.73], [0.05, 10.32, 12.76], [1.68, 7.74, 12.75], [3.26, 5.18, 12.73], [4.7, 2.6, 12.73], [0.34, 5.18, 12.74], [1.81, 2.6, 12.73], [5.8, 15.48, 12.75], [2.94, 12.03, 13.91], [4.51, 9.48, 13.92], [0.01, 12.04, 13.94], [1.57, 9.46, 13.93], [3.17, 6.9, 13.91], [4.69, 4.33, 13.92], [5.89, 12.04, 13.93], [0.2, 6.9, 13.92], [1.77, 4.33, 13.92], [3.26, 1.74, 13.93], [6.11, 6.9, 13.92], [7.61, 4.33, 13.94], [4.36, 14.62, 13.96], [2.9, 13.74, 15.14], [4.45, 11.17, 15.14], [-0.02, 13.75, 15.13], [1.52, 11.18, 15.13], [3.08, 8.61, 15.14], [4.63, 6.04, 15.13], [5.86, 13.74, 15.15], [0.12, 8.61, 15.14], [1.69, 6.05, 15.13], [3.22, 3.47, 15.13], [6.03, 8.62, 15.14], [7.57, 6.04, 15.13], [6.15, 3.46, 15.14], [1.48, 12.89, 16.4], [3.0, 10.32, 16.4], [5.83, 15.46, 16.4], [0.07, 10.31, 16.4], [1.62, 7.74, 16.39], [3.19, 5.17, 16.38], [4.4, 12.89, 16.4], [5.95, 10.32, 16.39], [7.52, 7.74, 16.39], [1.79, 2.6, 16.39], [4.58, 7.74, 16.39], [6.13, 5.18, 16.39], [4.72, 2.6, 16.39], [1.47, 14.6, 17.66], [2.97, 12.02, 17.65], [7.63, 4.32, 17.66], [0.05, 12.02, 17.66], [1.56, 9.44, 17.65], [3.12, 6.87, 17.64], [4.4, 14.6, 17.66], [5.9, 12.01, 17.65], [7.45, 9.44, 17.64], [1.75, 4.31, 17.65], [4.5, 9.44, 17.65], [6.07, 6.88, 17.65], [4.69, 4.32, 17.66], [4.6, 14.11, 1.47], [0.96, 1.24, 1.49], [0.06, 3.82, 1.52], [6.45, 8.96, 1.49], [5.52, 11.54, 1.46], [1.87, 14.1, 1.48], [2.78, 3.82, 1.51], [1.9, 6.39, 1.5], [0.98, 8.97, 1.47], [0.06, 11.54, 1.46], [5.5, 3.81, 1.5], [4.62, 6.39, 1.52], [3.72, 8.97, 1.48], [2.79, 11.54, 1.46], [3.7, 12.82, 3.69], [5.53, 15.39, 3.7], [6.44, 5.09, 3.72], [5.52, 7.67, 3.71], [4.62, 10.24, 3.69], [0.97, 12.82, 3.7], [1.89, 2.53, 3.71], [0.98, 5.1, 3.72], [0.07, 7.67, 3.7], [-0.84, 10.25, 3.7], [4.61, 2.53, 3.71], [3.71, 5.1, 3.72], [2.79, 7.67, 3.7], [1.89, 10.24, 3.7], [2.79, 11.52, 5.91], [4.61, 14.11, 5.92], [5.52, 3.81, 5.95], [4.62, 6.38, 5.94], [3.72, 8.95, 5.92], [0.07, 11.52, 5.95], [0.99, 1.23, 5.96], [0.07, 3.81, 5.95], [6.45, 8.95, 5.93], [5.54, 11.54, 5.9], [1.88, 14.11, 5.93], [2.8, 3.81, 5.95], [1.89, 6.39, 5.95], [0.98, 8.96, 5.93], [1.92, 10.23, 8.17], [3.72, 12.89, 8.03], [4.63, 2.54, 8.18], [3.7, 5.08, 8.18], [2.77, 7.64, 8.13], [-0.81, 10.27, 8.13], [5.57, 15.41, 8.16], [6.44, 5.08, 8.19], [5.52, 7.64, 8.15], [4.6, 10.18, 8.04], [1.04, 12.8, 8.2], [1.9, 2.52, 8.19], [0.97, 5.08, 8.17], [0.04, 7.67, 8.16], [0.98, 8.97, 10.35], [2.0, 14.12, 10.38], [2.8, 3.79, 10.4], [1.79, 6.33, 10.37], [4.74, 14.25, 10.39], [5.57, 3.81, 10.41], [4.54, 6.33, 10.39], [3.62, 8.76, 10.38], [0.24, 11.56, 10.37], [1.08, 1.25, 10.41], [7.3, 6.35, 10.4], [6.4, 8.86, 10.37], [4.71, 11.56, 10.39]], "top_of_the_easiest_route_A": [[0.02, 13.75, 18.85], [1.5, 11.16, 18.86], [6.19, 3.46, 18.85], [5.85, 13.73, 18.86], [7.36, 11.15, 18.87], [1.68, 6.02, 18.86], [2.94, 13.74, 18.85], [4.42, 11.15, 18.86], [5.99, 8.58, 18.86], [7.6, 6.03, 18.85], [3.03, 8.58, 18.87], [4.64, 6.02, 18.85], [3.26, 3.46, 18.85], [1.85, 2.61, 20.04], [1.47, 12.88, 20.05], [6.18, 5.19, 20.03], [5.85, 15.46, 20.05], [-0.0, 10.3, 20.05], [1.55, 7.74, 20.03], [4.77, 2.6, 20.05], [4.37, 12.88, 20.05], [5.86, 10.31, 20.04], [7.5, 7.76, 20.02], [2.92, 10.3, 20.05], [4.52, 7.74, 20.02], [3.21, 5.19, 20.02], [-0.44, 14.19, 22.39], [3.23, 3.9, 22.43], [2.43, 6.52, 22.39], [1.53, 9.12, 22.4], [0.56, 11.66, 22.37], [5.93, 3.9, 22.41], [5.13, 6.5, 22.4], [4.26, 9.12, 22.4], [3.32, 11.68, 22.38], [2.31, 14.2, 22.38], [7.82, 6.48, 22.42], [6.98, 9.1, 22.39], [6.07, 11.69, 22.39], [5.07, 14.22, 22.37], [4.36, 12.9, 12.75], [5.95, 10.34, 12.8], [1.42, 12.9, 12.75], [2.97, 10.38, 12.82], [4.65, 7.73, 12.8], [6.18, 5.18, 12.73], [-0.0, 10.33, 12.7], [1.6, 7.74, 12.69], [3.25, 5.2, 12.71], [4.71, 2.62, 12.74], [0.31, 5.18, 12.74], [1.81, 2.62, 12.73], [5.79, 15.47, 12.74], [2.94, 12.05, 13.96], [4.49, 9.48, 13.92], [-0.0, 12.03, 13.94], [1.53, 9.47, 13.89], [3.12, 6.92, 13.9], [4.68, 4.34, 13.92], [5.88, 12.05, 13.94], [0.19, 6.91, 13.91], [1.76, 4.34, 13.91], [3.25, 1.76, 13.94], [6.1, 6.91, 13.92], [7.61, 4.33, 13.93], [4.35, 14.61, 13.94], [2.9, 13.75, 15.14], [4.45, 11.18, 15.16], [-0.03, 13.76, 15.13], [1.48, 11.18, 15.13], [3.06, 8.62, 15.13], [4.62, 6.05, 15.13], [5.84, 13.75, 15.13], [0.12, 8.62, 15.12], [1.68, 6.05, 15.12], [3.21, 3.47, 15.13], [6.01, 8.63, 15.15], [7.56, 6.05, 15.13], [6.14, 3.47, 15.13], [1.47, 12.89, 16.4], [2.99, 10.32, 16.4], [5.82, 15.47, 16.39], [0.06, 10.32, 16.4], [1.61, 7.75, 16.39], [3.18, 5.18, 16.38], [4.4, 12.89, 16.4], [5.95, 10.32, 16.4], [7.52, 7.75, 16.39], [1.78, 2.61, 16.39], [4.56, 7.75, 16.39], [6.12, 5.18, 16.38], [4.71, 2.61, 16.39], [1.47, 14.61, 17.66], [2.97, 12.02, 17.66], [7.63, 4.32, 17.66], [0.04, 12.02, 17.66], [1.56, 9.44, 17.65], [3.12, 6.88, 17.64], [4.39, 14.6, 17.66], [5.9, 12.02, 17.65], [7.44, 9.44, 17.64], [1.74, 4.31, 17.65], [4.49, 9.44, 17.65], [6.07, 6.88, 17.64], [4.69, 4.32, 17.65], [4.61, 14.1, 1.47], [0.97, 1.23, 1.49], [0.08, 3.82, 1.52], [6.46, 8.96, 1.49], [5.54, 11.54, 1.47], [1.89, 14.09, 1.48], [2.79, 3.81, 1.51], [1.91, 6.39, 1.51], [1.0, 8.97, 1.48], [0.07, 11.53, 1.47], [5.52, 3.81, 1.5], [4.63, 6.39, 1.52], [3.73, 8.97, 1.48], [2.8, 11.54, 1.47], [3.72, 12.8, 3.71], [5.54, 15.37, 3.71], [6.46, 5.08, 3.71], [5.54, 7.67, 3.71], [4.64, 10.24, 3.7], [0.99, 12.81, 3.7], [1.91, 2.51, 3.72], [0.99, 5.09, 3.71], [0.09, 7.67, 3.72], [-0.82, 10.24, 3.7], [4.63, 2.51, 3.71], [3.73, 5.09, 3.72], [2.81, 7.67, 3.72], [1.9, 10.24, 3.7], [2.82, 11.52, 5.93], [4.66, 14.1, 5.93], [5.57, 3.8, 5.94], [4.67, 6.36, 5.92], [3.72, 8.97, 5.94], [0.12, 11.52, 5.94], [1.02, 1.23, 5.95], [0.11, 3.8, 5.94], [6.47, 8.94, 5.92], [5.54, 11.51, 5.94], [1.93, 14.08, 5.95], [2.84, 3.79, 5.94], [1.93, 6.37, 5.94], [1.01, 8.97, 5.97], [1.34, 9.56, 9.38], [3.78, 12.81, 8.15], [4.68, 2.51, 8.18], [3.76, 5.06, 8.16], [2.82, 7.58, 8.08], [-0.78, 10.26, 8.12], [5.59, 15.39, 8.17], [6.49, 5.07, 8.16], [5.56, 7.64, 8.12], [4.66, 10.28, 8.12], [1.07, 12.77, 8.16], [1.96, 2.49, 8.18], [1.01, 5.04, 8.14], [0.09, 7.6, 8.08], [2.98, 11.73, 10.39], [2.06, 14.14, 10.41], [2.84, 3.79, 10.39], [1.86, 6.27, 10.32], [5.85, 11.64, 10.36], [4.81, 14.15, 10.39], [5.59, 3.82, 10.4], [4.69, 6.3, 10.36], [0.23, 11.69, 10.39], [1.09, 1.27, 10.41], [7.36, 6.36, 10.37], [6.6, 9.0, 10.36], [3.7, 9.01, 10.47]]}, "run_times": ["search for forms and paths on the learned potential PET-MAD, 22 runs (127 to 175 atoms): 1 to 3,777 s each on 8 vCPUs (AMD EPYC 9755).", "search for forms and paths on the learned potential PET-MAD, 2 runs (174 to 176 atoms): 5,934 to 5,988 s each on 16 vCPUs (AMD EPYC 9755, Intel Xeon 6975P-C).", "force constants on the learned potential PET-MAD, from which DFT's optimiser starts, 15 runs (174 to 175 atoms): 76 to 323 s each on 8 vCPUs (AMD EPYC 9755).", "r²SCAN relaxations of forms, paths and saddles in the DFT code, 22 runs (174 to 175 atoms): 14 to 277 s each on one H100.", "r²SCAN single point, with a search for lower electronic states, in the DFT code, 14 runs (127 to 175 atoms): 40 to 70 s each on one H100.", "PBEsol stresses of the perfect crystal, for its lattice, in the DFT code (1 atoms): 5 s on 16 vCPUs (AMD EPYC).", "PBEsol single point, with a search for lower electronic states, in the DFT code, 7 runs (127 to 175 atoms): 28 to 42 s each on one H100.", "RPBE stresses of the perfect crystal, for its lattice, in the DFT code (1 atoms): 4 s on 16 vCPUs (AMD EPYC).", "RPBE single point, with a search for lower electronic states, in the DFT code, 7 runs (127 to 175 atoms): 21 to 32 s each on one H100.", "r²SCAN single point, with a search for lower electronic states, in the DFT code (175 atoms): 56 s on one H200.", "PBEsol single point, with a search for lower electronic states, in the DFT code (175 atoms): 27 s on one H200.", "RPBE single point, with a search for lower electronic states, in the DFT code (175 atoms): 27 s on one H200.", "r²SCAN relaxations of forms, paths and saddles in the DFT code, in which at least one calculation stopped for want of memory, 3 runs: 726 to 2,051 s each on 8 vCPUs (AMD EPYC 9755).", "r²SCAN relaxations of forms, paths and saddles in the DFT code, 3 runs (127 to 128 atoms): 600 to 1,184 s each on 16 vCPUs (AMD EPYC 9755).", "r²SCAN relaxations of forms, paths and saddles in the DFT code (127 atoms): 967 s on 8 vCPUs (AMD EPYC 9755).", "r²SCAN single point, with a search for lower electronic states, in the DFT code (128 atoms): 387 s on 16 vCPUs (AMD EPYC).", "PBEsol single point, with a search for lower electronic states, in the DFT code (128 atoms): 217 s on 16 vCPUs (AMD EPYC).", "RPBE single point, with a search for lower electronic states, in the DFT code (128 atoms): 160 s on 16 vCPUs (AMD EPYC)."]}